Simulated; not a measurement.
{"formula": "Ta2Nb10RuAu3", "space_group": "Pmmm", "property": "Bader charges", "method": {"name": "r²SCAN, with Bader's analysis of the density", "program": "our DFT code", "known_error": "In our tests on over 100 crystals, our DFT code's and VASP's mean charges of an element differed by 0.01 e in the median, and by about 0.3 e at most, in perchlorates, where our DFT code's match a calculation with all the electrons."}, "notes": ["A Bader charge is not an oxidation state: in a salt it's usually smaller, and in an alloy it also counts how the atoms share the space.", "Our own script averages the atoms' charges, and gives any maximum of the density on a bond between two like atoms of a non-metal or metalloid to those atoms.", "Electrons between the atoms, as in an electride, count as an atom's unless the density has a maximum there.", "The values leave out spin–orbit coupling."], "structure": {"cell": {"a": 5.181, "b": 5.191, "c": 10.444}, "sites": [["Ta", "2q", 0, 0, 0.1237], ["Nb", "2k", 0.255, 0.5, 0], ["Nb", "2l", 0.249, 0.5, 0.5], ["Nb", "2q", 0, 0, 0.3759], ["Nb", "4v", 0.5, 0.245, 0.2448], ["Ru", "1b", 0.5, 0, 0], ["Au", "1d", 0.5, 0, 0.5], ["Au", "2r", 0, 0.5, 0.2491]], "relaxed_in": "r²SCAN", "starting_structure": "a calculated one, made by putting other elements into a structure from the Materials Project or the Crystallography Open Database and relaxing it with the learned potential PET-OMat"}, "values": {"mean_charges_e": {"Ta": 0.54, "Nb": 0.61, "Ru": -1.7, "Au": -1.82}, "mean_basin_volumes_Å3": {"Ta": 16.6, "Nb": 15.8, "Ru": 21.2, "Au": 22.8}}, "ground_state": {"method": "r²SCAN", "program": "our DFT code", "energy_above_hull_meV_per_atom": 17, "magnetic_order": "none"}, "run_times": {"this_property": ["Our DFT code, r²SCAN single point with Bader charges (16 atoms, 320 k-points): 36 s on 16 vCPUs (Intel Xeon)."]}}